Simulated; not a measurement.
{"formula": "Na2NbSe3", "space_group": "P-1", "property": "band gap", "method": {"name": "HSE06, without phonons or spin–orbit coupling, but for the values that name the coupling", "program": "dft", "known_error": "In our tests on 150 semiconductors to which it gave 1 to 4 eV, HSE06 missed the measured gap by 0.3 eV on average, and was up to about 1 eV too narrow in ionic ones."}, "notes": ["HSE06's band edges were sought on its k-mesh, at points where the ground state's bands lie at or near their edges, and where its own levels pointed to a narrower gap. So a place that symmetry doesn't fix is usually taken from those bands, and is only rough.", "Coordinates of k are in the reciprocal axes of the conventional cell."], "values": {"band_gap_eV": 1.23, "gap_type": "indirect, but nearly direct", "valence_top_at": "zone-boundary point k = (0.5, 0, 0.5)", "conduction_bottom_at": "near k = (0.26, −0.2, 0.21)", "least_direct_gap_eV": 1.26, "least_direct_gap_at": "near k = (0.3, −0.19, 0.28)", "band_gap_with_spin_orbit_eV": 1.23}, "structure": {"cell": {"a": 6.686, "b": 6.697, "c": 7.313, "alpha": 82.32, "beta": 71.21, "gamma": 61.31}, "sites": [["Na", "1a", 0, 0, 0], ["Na", "1f", 0.5, 0, 0.5], ["Na", "2i", 0.129, 0.6991, 0.4994], ["Nb", "2i", 0.3615, 0.3662, 0.0029], ["Se", "2i", 0.0646, 0.3716, 0.7904], ["Se", "2i", 0.302, 0.993, 0.2076], ["Se", "2i", 0.4363, 0.6429, 0.754]], "relaxed_in": "r²SCAN", "starting_structure": "a calculated one from the Alexandria database"}, "ground_state": {"method": "r²SCAN", "program": "dft", "energy_above_hull_meV_per_atom": 33, "band_gap_eV": 0.64, "magnetic_order": "none"}, "notes_on_the_results": {"notes": ["Spin–orbit coupling doesn't change the gap in r²SCAN on this structure, and so is taken not to change HSE06's."]}, "run_times": {"this_property": ["HSE06 single point with band energies (12 atoms, 60 k-points, bands at 10 k-points): 1.8 min on 16 vCPUs (Intel Xeon).", "r²SCAN+SOC single point with band energies (12 atoms, 60 k-points, with a search for the band edges over many further k-points): 14 s on 16 vCPUs (AMD EPYC).", "Together these used 32 vCPU-minutes.", "Of these, the runs added for a study of the band edges with spin–orbit coupling (methods run: r²SCAN+SOC) used 3.7 vCPU-minutes.", "A calculation may also rest on runs that weren't added for it."]}}